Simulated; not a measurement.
{"molecule": "Zn(OtBu)", "what": "The cross section and rate for the ionisation of (tert-butoxo)zinc by electrons, with its polarisability, in the gas", "formula": "C4H9OZn", "ligands": {"OtBu": "tert-butoxo"}, "about": "Each species is calculated as one molecule in vacuum, in its lowest form found. Molecules are chosen to fill series, and some have never been made.", "series": ["The ions of M(OtBu), in the gas", "The ions of ZnX, in the gas"], "method": {"structure": "The lowest form found of the neutral, a doublet, from starts that the learned potential OrbMol-v2 proposed. It was relaxed in ωB97X-D3(BJ), in PySCF.", "cross_section": "The binary-encounter-Bethe (BEB) model of Kim and Rudd (Phys. Rev. A 50, 3954), a formula with no fitted constant, on the binding and kinetic energies of Hartree–Fock orbitals from PySCF 2.15.1. Those are in def2-TZVP. The level with the largest share (98%) of the orbital that ωB97X-D3(BJ)'s ion lacks is moved to ωB97M-V's vertical ionisation energy, as is any that lies above that, and the others keep Hartree–Fock's energies, which are often too deep. The rates depend strongly on those levels, so they're rougher than the peak. It's the total over all the ions that a collision gives, but leaves out excitation followed by autoionisation. Orbitals of like energies are listed together. Atoms beyond Ne have that basis uncontracted, and SBKJC core potentials, after Huo and Kim (Chem. Phys. Lett. 319, 576). Ionisation from those cores is left out.", "on_G₀W₀'s_levels": "The same sum, on ωB97X-D3(BJ)'s orbitals in that basis, with their binding energies from PySCF's G₀W₀ (density-fitted, by analytic continuation), and with no level moved. Each estimates a band of the photoelectron spectrum, without spin–orbit coupling, though beyond about 20 eV a real band often breaks up into satellites. Levels that DFT puts deeper than 40 eV only keep DFT's energies, and are marked so. A level's make-up is Löwdin's, in the free atoms' orbitals. Each spin has levels of its own, which only roughly stand for the ion's multiplets.", "dipole_and_polarisability": "ωB97M-V without its VV10 term, in PySCF, with all electrons in x2c-TZVPPall and diffuse functions. The polarisability is the electronic part alone, from the dipole in small static fields."}, "checks_against_measurements": ["On 13 measured peak cross sections of main-group molecules (etchants, CO2 and halides of Si, Ga, Ge and Sn), BEB on Hartree–Fock's levels is off by a mean of 1.54 Å² (20.6%), and it misses the limits that were set beforehand (20% in values, 50% in their differences, and 85% of those with the right sign). Its mean signed error is -9.8%, and its largest is 3.71 Å². Its differences between related molecules are 38% off, and 10 of the 11 that are clearly not zero have the right sign. On those 13, BEB on G₀W₀'s levels is off by 22.7%, and misses the limits too. On 7 more (alcohols, oxides of nitrogen and C2H2), which are too few to judge, the two are off by 12.5% and 20.6%, or 16.1% and 19.5% with a rough value for SiMe4.", "The rates, and the cross sections away from the peak, aren't checked.", "On 240 measured photoelectron bands up to 20 eV, of 50 small closed-shell molecules with no metal (matched in order), G₀W₀ is off by a mean of 0.24 eV (1.6%) and at most 1.0 eV, which passes the limit of 3% that was set beforehand. On 58 measured first bands of closed shells, many with heavy atoms, G₀W₀ is off by a mean of 0.15 eV (1.3%) and at most 0.5 eV, which passes the limit of 3% that was set beforehand. Radicals' aren't checked.", "On 16 measured polarisabilities (of hydrides, halides, three metallocenes and OsO4), ωB97M-V is off by a mean of 0.31 Å³ (3.6%), which passes the limit of 6% that was set beforehand, as do its trends. It had no case like this one, so this counts as unchecked."], "vertical_ionisation_energy_eV": {"ωB97M-V": 8.18, "PBE0-D3(BJ)": 8.11, "r²SCAN-D4": 8.16, "B2GP-PLYP-D3(BJ)": 8.08, "CCSD(T)": 8.11}, "Hartree–Fock_orbitals_[binding_eV,kinetic_eV,electrons]": [[8.4, 21.2, 1, "moved to the ionisation energy"], [10.7, 55.4, 3], [11.3, 49.6, 1], [13.1, 37.7, 4], [13.5, 43.4, 2], [13.7, 28.4, 2], [14.7, 29.7, 4], [16.4, 30.5, 4], [16.5, 40.0, 2], [19.7, 67.1, 2], [21.9, 296.0, 9], [22.0, 256.7, 1], [25.1, 35.0, 4], [28.2, 43.4, 2], [34.8, 67.0, 2], [106.4, 151.1, 6], [158.7, 79.1, 2], [305.3, 435.9, 8], [557.7, 794.5, 2]], "BEB_cross_section_Å²": {"10 eV": 0.252, "12 eV": 0.682, "15 eV": 1.89, "20 eV": 4.98, "30 eV": 9.65, "50 eV": 13.8, "70 eV": 14.9, "100 eV": 14.7, "200 eV": 12.1, "500 eV": 7.47, "1000 eV": 4.66}, "its_peak": {"eV": 80, "Å²": 14.9}, "BEB_rate_coefficient_for_Maxwellian_electrons_m³_per_s": {"kT = 2 eV": {"value": 4.1e-16, "with_the_methods'_highest_and_lowest_ionisation_energies": [4.1e-16, 4.3e-16]}, "kT = 3 eV": {"value": 2.9e-15, "with_the_methods'_highest_and_lowest_ionisation_energies": [2.9e-15, 3e-15]}, "kT = 5 eV": {"value": 1.9e-14, "with_the_methods'_highest_and_lowest_ionisation_energies": [1.9e-14, 1.9e-14]}, "kT = 10 eV": {"value": 9.8e-14, "with_the_methods'_highest_and_lowest_ionisation_energies": [9.8e-14, 9.8e-14]}}, "on_G₀W₀'s_levels": {"G₀W₀_levels_[binding_eV,kinetic_eV,electrons,make-up]": [[8.2, 31.5, 1, "62% Zn 4s, 20% O 2p"], [9.4, 62.3, 2, "72% O 2p"], [9.7, 55.9, 1, "57% O 2p, 20% C 2p"], [10.3, 52.3, 1, "47% O 2p, 24% C 2p"], [12.2, 37.8, 4, "58% C 2p, 27% H 1s"], [12.8, 49.8, 2, "38% C 2p, 30% O 2p"], [13.0, 29.2, 2, "57% C 2p, 42% H 1s"], [13.9, 32.2, 4, "57% C 2p, 33% H 1s"], [15.2, 33.7, 2, "65% C 2p, 23% H 1s"], [15.2, 83.7, 1, "41% C 2p"], [15.3, 41.4, 1, "61% C 2p, 24% H 1s"], [15.3, 60.4, 1, "54% C 2p, 21% H 1s"], [15.3, 69.0, 1, "46% C 2p, 21% H 1s"], [17.0, 200.0, 2, "62% Zn 3d, 20% C 2p"], [17.2, 293.2, 8, "96% Zn 3d"], [18.3, 87.9, 2, "21% O 2p"], [22.3, 35.6, 4, "48% C 2s, 32% H 1s"], [24.4, 44.8, 2, "48% C 2s"], [29.4, 66.3, 2, "59% O 2s"], [90.5, 150.4, 6, "100% Zn 3p", "DFT's"], [137.7, 78.7, 2, "100% Zn 3s", "DFT's"], [279.5, 435.5, 8, "99% C 1s", "DFT's"], [521.8, 793.9, 2, "100% O 1s", "DFT's"]], "BEB_cross_section_Å²": {"10 eV": 0.261, "12 eV": 0.849, "15 eV": 2.48, "20 eV": 5.99, "30 eV": 11.1, "50 eV": 15.5, "70 eV": 16.6, "100 eV": 16.4, "200 eV": 13.6, "500 eV": 8.44, "1000 eV": 5.28}, "its_peak": {"eV": 80, "Å²": 16.7}, "BEB_rate_coefficient_for_Maxwellian_electrons_m³_per_s": {"kT = 2 eV": 5e-16, "kT = 3 eV": 3.6e-15, "kT = 5 eV": 2.2e-14, "kT = 10 eV": 1.1e-13}, "agreement": "Its first level, at 8.22 eV, is 1% above ωB97M-V's vertical ionisation energy. Its peak is 11% above that on Hartree–Fock's levels, and its rate at kT = 3 eV is 23% above theirs."}, "in_ωB97M-V": {"dipole_moment_D": 1.34, "mean_polarisability_Å³": 13.5}, "atoms_in_ωB97X-D3(BJ)_Å": "Zn 0.000 0.000 0.000; C 2.127 2.503 -0.531; C 0.651 2.643 -0.926; C 0.459 2.261 -2.399; C 0.179 4.083 -0.692; O -0.155 1.816 -0.100; H 2.773 3.177 -1.116; H 2.254 2.735 0.538; H 2.475 1.469 -0.704; H 0.804 1.226 -2.576; H 1.028 2.924 -3.071; H -0.607 2.319 -2.668; H -0.885 4.177 -0.954; H 0.757 4.798 -1.300; H 0.296 4.348 0.370", "run_times": ["ωB97X-D3(BJ) relaxations of a neutral species, with its vibrations, and its single points in four functionals and with spin–orbit coupling, and its ions at that structure, its Hartree–Fock orbitals and its dipole in small fields, in PySCF (15 atoms): 659 s on 8 vCPUs (AMD EPYC).", "ωB97X-D3(BJ) single points of a neutral and its cation, with the neutral's Hartree–Fock orbitals and G0W0 levels, in PySCF (15 atoms): 242 s on 4 vCPUs (AMD EPYC)."]}